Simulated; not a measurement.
{"defect": "La in place of Hf", "place": "11.2 Å from the electrode's outer plane at interface 2 and 0.3 Å from the boundary between the oxides, in the amorphous HfO₂", "stack": "amorphous HfO₂ and amorphous SiO₂ between TiN(001) electrodes with 1.7 more O per nm²", "series": ["La in place of the oxide's cation, in a stack of amorphous HfO₂ and amorphous SiO₂ between TiN(001) electrodes with 1.7 more O per nm², by its depth", "Impurities in place of the oxide's cation beside the boundary between the oxides, in the film of interface 1, in a stack of amorphous HfO₂ and amorphous SiO₂ between TiN(001) electrodes with 1.7 more O per nm², by the element"], "model": "The clean cell has 311 atoms and an area of 116 Å², with sides of 10.8 and 10.8 Å. It repeats the electrode and the oxide with no vacuum, so it's a shorted capacitor with two interfaces, whose outer planes of metal are 23.0 Å apart. The amorphous HfO₂ lies at interface 1 and reaches 12.2 Å from it, and the amorphous SiO₂ at interface 2. The electrode is 5 atomic planes of rock-salt TiN(001). It has r²SCAN's lattice. The oxide has 2 O atoms beyond its formula for each interface. So thin a glass lies partly in layers along the electrodes. The clean stack has fields of its own, which a charged defect feels: its bands fall towards the boundary between the oxides from both sides, by about 1.2 eV through the SiO₂. The learned potential PET-MAD melted the oxide and cooled it over 19 ps to its bulk's density, with springs that kept the electrode whole, the silica fully bonded and the layers from mixing. r²SCAN took the lowest of 3 such stacks, tried 56 local disturbances on it (none of the last round lowered it by over 0.06 eV), and relaxed its atoms and period. It is one model, and a real interface has many structures. A barrier comes from a straight line through the oxide's inner potentials, extended towards the metal, though in a glass they can bend. ", "method": "Plane-wave PAW DFT, with waves that fade out about a cutoff of 510 eV and end at 561, a shifted 2×2×1 k-mesh and 0.2 eV of Gaussian smearing, extrapolated to none. The meta-GGA r²SCAN and the screened hybrid HSE06 each relaxed all the atoms, and the meta-GGA LAK is a single point on r²SCAN's structures. Each functional's last run had a search for lower electronic states, and a free spin unless a note says otherwise. A hybrid gives the oxide the widest gap of these, and is the least suited to the metal. The learned potential PET-MAD relaxed 11 starts at this site. r²SCAN relaxed 3 of the resulting forms, and then the lowest with its ions moved as for a higher and a lower charge. HSE06 began from r²SCAN's lowest, from any near rival of another charge, and with those moves if a level lay near the Fermi level. Before r²SCAN's lowest form was chosen, another learned potential relaxed 64 distortions of the best so far, which gave no new form to try. The lattice is the clean stack's. Every formation energy includes r²SCAN's step to a 4×4×1 mesh, which is +0.01 eV. The oxide's band edges are its bulk's in the same functional, lined up by the potential at its inner atoms. A glass's lie in the tails of its bands. The cell is neutral, so any charge on the defect comes from the electrodes, whose Fermi level sets it. Every value is for this cell's 8.6 × 10¹³ defects per cm², with no correction to a lone defect. Inside the oxide that density favours smaller charges, lowers a positive defect's levels and raises a negative one's. No value has vibrations or temperature.", "known_errors": "Against 10 measured barriers for electrons, in stacks with stoichiometric interfaces, HSE06 was 1.34 eV off on average (42% of their size), mostly too low. That failed our check, as it did no better between like cases than predicting no change. Against 8 measured barriers for electrons, in stacks with oxidised interfaces, HSE06 was 0.80 eV off on average (25% of their size), mostly too low. That failed our check, as it did no better between like cases than predicting no change. A defect's shift of the barrier had the measured sign in 9 of 9 cases in HSE06, as a median over sites, though 7 of those medians were under 0.1 eV. No formation energy or size of a shift was checked. Where this model's barriers differ from a real gate's, a defect inside the oxide can take another charge there, and its energy differs by about its charge times that. In r²SCAN, doubling the cell's area (at one k-point) lowered the formation energies of charged defects inside the oxide by 0.07 to 0.21 eV in HfO₂ (four cases, averaging 3.5% of their mean size) and by 0.4 to 0.5 eV in SiO₂ (three, 23%). It moved two in amorphous Al₂O₃ by −0.1 and +0.7 eV, the second of which had rebuilt the small cell's glass, and two at an interface by up to 0.06 eV. A harder search, from other random starts, agreed within 0.02 eV in 22 of 23 sampled cases, and lowered one O vacancy in a glass by 1.4 eV (23%). Both used only PET-MAD. Further starts from another learned potential lowered 5 of 50 cases by over 0.1 eV, by a median of 0.4 eV (19%) and up to 4.8, and the method says whether this case had those. No search annealed, so a lower form can still be missed, above all in a glass.", "notes": ["In HSE06 and r²SCAN the bonding also changed over 5 Å from the defect (9 bonds), which is particular to this model, and the bands' shifts include that dipole."], "conventions": "A formation energy exchanges atoms with double hcp La and hcp Hf. A solid element has its r²SCAN structure and no spin, and a hybrid's energy for a metal is a doubtful zero. Edges and peaks count from the Fermi level, and the near atoms' places from the defect, with z rising through the oxide from interface 1 to 2. The barrier runs from the Fermi level to the oxide's conduction edge, and HSE06's is for its own relaxed stack. The bands' shift fades towards a far electrode because the two are shorted. A peak is one in the density of Kohn–Sham states on the oxide's atoms near the defect, between −5 and +2.8 eV, and isn't a charge transition level. An orbital of both spins that lay wholly on those atoms would count as two states. The defect's charge state counts from the clean site, and is inferred from the count of electrons, the spin and the electrode's gain of Bader electrons, where those agree. Other charge states are given if they were found within 0.7 eV in r²SCAN, or 0.35 in HSE06. The electrode's gain is a tenth to four fifths of the charge, since the oxide's polarisation offsets part of it, and its outer layer can take part.", "the_site_in_the_clean_stack_in_r²SCAN": [{"atom": "Hf215", "bonds_angstrom": ["O 1.95", "O 1.99", "O 2.01", "O 2.16", "O 2.18", "O 2.72"], "bader_charge": 2.71}], "formation_energy_eV": {"HSE06": -1.59, "LAK": -1.76, "r²SCAN": -1.6}, "inferred_charge_state": {"HSE06": "−1", "LAK": "−1", "r²SCAN": "−1"}, "electron_barrier_of_the_clean_interface_eV": {"HSE06": 2.99, "LAK": 2.54, "r²SCAN": 2.8}, "agreement_of_the_functionals": {"formation_energy": "the same sign in all, with a spread of 0.17 eV, or 10% of its mean size"}, "relaxed_structure": {"HSE06": {"bonds_angstrom": {"La312": {"O185": 2.21, "O139": 2.34, "O197": 2.43, "O194": 2.44, "O244": 2.51, "O234": 2.6}}, "new_bonds_between_host_atoms_angstrom": {"Hf136–O194": 2.02, "Hf136–O197": 2.59, "Hf137–O178": 2.39, "O150–Hf220": 2.72, "O154–Hf218": 2.66, "O179–Hf199": 2.22, "Hf200–O202": 2.49}, "broken_bonds_angstrom": {"N111–Hf199": 3.27, "Hf133–O141": 3.11, "Hf136–O142": 3.63, "Hf136–O179": 3.26, "Hf149–O198": 2.9, "O183–Hf200": 3.13, "O192–Hf204": 3.04, "O203–Hf227": 3.31}, "largest_move_of_a_host_atom_angstrom": {"within 5 Å": 0.69, "beyond": 0.68}, "near_atoms_angstrom": {"La312": [0.0, 0.0, 0.0], "O185": [1.02, -1.9, 0.5], "O139": [-2.33, -0.06, 0.14], "O197": [-0.96, -0.5, -2.17], "O194": [1.65, -0.2, -1.79], "O244": [0.36, 2.46, -0.37], "O234": [1.76, 1.3, 1.41], "Si275": [1.57, 2.75, 0.64], "Hf147": [-2.91, 0.17, -1.89], "O221": [-1.92, 2.03, -2.12], "O271": [-2.47, 2.07, 1.62], "Si290": [-3.36, 0.89, 0.97], "Hf131": [0.53, -3.58, -0.26], "Hf228": [3.23, -1.25, -1.24], "O231": [-0.93, -3.17, -1.65], "O272": [0.73, 0.06, 3.66], "Si259": [3.29, 0.77, 1.76]}}, "r²SCAN": {"bonds_angstrom": {"La312": {"O185": 2.22, "O139": 2.35, "O194": 2.46, "O197": 2.46, "O244": 2.52, "O234": 2.6}}, "new_bonds_between_host_atoms_angstrom": {"Hf131–O212": 2.8, "Hf136–O197": 2.52, "Hf137–O178": 2.39, "O154–Hf218": 2.66, "O179–Hf199": 2.23, "Hf200–O202": 2.43}, "broken_bonds_angstrom": {"N111–Hf199": 3.28, "Hf133–O141": 3.1, "Hf136–O142": 3.7, "Hf136–O179": 3.23, "Hf149–O198": 2.92, "O183–Hf200": 3.16, "O192–Hf204": 3.04, "O203–Hf227": 3.32}, "largest_move_of_a_host_atom_angstrom": {"within 5 Å": 0.58, "beyond": 0.7}}}, "electrons": {"HSE06": {"oxide_edges_nearest_the_defect_in_the_clean_stack_eV": {"valence": -4.46, "conduction": 1.1}, "those_edges_as_the_layer_of_defects_shifts_them_eV": {"valence": -4.49, "conduction": 1.07}, "peaks_that_it_adds_in_that_gap": "none found", "bader_electrons_gained_by_the_electrode": -0.52, "bader_charges": {"La312": 2.27, "O185": -1.3, "O139": -1.54, "O197": -1.38, "O194": -1.35, "O244": -1.57, "O234": -1.67}, "their_changes_from_the_clean_stack": {"O185": -0.02, "O139": 0.01, "O197": -0.03, "O194": -0.03, "O244": -0.01, "O234": 0.0}, "spin_on_the_near_atoms_muB": 0.0, "shift_of_the_oxide's_bands_eV_by_distance_from_that_interface": {"5 Å": -0.05, "8 Å": -0.07, "12 Å": -0.02, "16 Å": 0.01, "18 Å": 0.15}}, "LAK": {"oxide_edges_nearest_the_defect_in_the_clean_stack_eV": {"valence": -3.83, "conduction": 0.76}, "those_edges_as_the_layer_of_defects_shifts_them_eV": {"valence": -3.77, "conduction": 0.81}, "peaks_that_it_adds_in_that_gap": "none found", "bader_electrons_gained_by_the_electrode": -0.52, "bader_charges": {"La312": 2.25, "O185": -1.29, "O139": -1.55, "O194": -1.34, "O197": -1.38, "O244": -1.58, "O234": -1.69}, "their_changes_from_the_clean_stack": {"O185": 0.0, "O139": 0.01, "O194": 0.0, "O197": -0.02, "O244": -0.01, "O234": 0.0}, "spin_on_the_near_atoms_muB": 0.0, "shift_of_the_oxide's_bands_eV_by_distance_from_that_interface": {"4 Å": -0.04, "8 Å": -0.03, "12 Å": 0.05, "16 Å": 0.08, "19 Å": 0.15}}, "r²SCAN": {"oxide_edges_nearest_the_defect_in_the_clean_stack_eV": {"valence": -3.69, "conduction": 0.75}, "those_edges_as_the_layer_of_defects_shifts_them_eV": {"valence": -3.65, "conduction": 0.8}, "peaks_that_it_adds_in_that_gap": "none found", "bader_electrons_gained_by_the_electrode": -0.51, "bader_charges": {"La312": 2.23, "O185": -1.27, "O139": -1.53, "O194": -1.32, "O197": -1.35, "O244": -1.56, "O234": -1.68}, "their_changes_from_the_clean_stack": {"O185": -0.01, "O139": 0.01, "O194": 0.0, "O197": -0.02, "O244": -0.01, "O234": 0.0}, "spin_on_the_near_atoms_muB": 0.0, "shift_of_the_oxide's_bands_eV_by_distance_from_that_interface": {"4 Å": -0.04, "8 Å": -0.03, "12 Å": 0.04, "16 Å": 0.08, "19 Å": 0.14}}}, "run_times": ["search of the defect's forms with the learned potential PET-MAD (311 atoms): 260 s on 16 vCPUs (Intel Xeon).", "relaxation with r²SCAN, 2 runs (311 atoms): 142 to 1,025 s each on 16 vCPUs (AMD EPYC).", "single point with r²SCAN, 4 runs (311 atoms): 412 to 960 s each on 32 vCPUs (AMD EPYC).", "relaxation with r²SCAN, 5 runs (311 atoms): 493 to 942 s each on 32 vCPUs (AMD EPYC).", "relaxations with a learned potential, and not DFT (311 atoms): 11 s on one shared H100.", "single point with HSE06 (311 atoms): 339 s on one H100.", "relaxation with HSE06 (311 atoms): 56 s on one H100.", "single point with HSE06, 2 runs (311 atoms): 262 to 307 s each on one H200.", "relaxation with HSE06, 2 runs (311 atoms): 74 to 101 s each on one H200.", "single point with LAK, 2 runs (311 atoms): 738 to 1,142 s each on 32 vCPUs (AMD EPYC)."]}